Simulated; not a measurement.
{"material": "amorphous Mg₄₅Fe₃₆Zr₁₉", "nominal_atomic_percent": {"Fe": 36.0, "Mg": 45.0, "Zr": 19.0}, "how_its_cells_were_made": "The learned potential PET-OMat-S 1.0 cooled 6 melts of about 100 atoms (starting temperature 1700 to 1800 K) at 18 to 20 K/ps, with its pressure corrected to DFT's, to 45% of their starting temperature, and then to 300 K in a few ps. VASP, in r²SCAN at one k-point, with collinear spin from a ferromagnetic start, then relaxed each glass's atoms and volume at 0 K. So fast a quench leaves more disorder than a real glass has, and the composition may really crystallise or unmix.", "caution": "Some of these results are doubtful; see the notes after them.", "cell": "Number 3 of 4. One cell's values scatter about the glass's.", "atoms_in_the_cell": {"Fe": 36, "Mg": 45, "Zr": 19}, "structure": {"method": "A learned potential's quench, relaxed in r²SCAN by VASP.", "cubic_cell_side_angstrom": 12.312, "positions_angstrom": {"Fe": [[3.43, 1.85, 1.5], [7.28, 11.58, 2.8], [9.38, 9.63, 9.03], [3.14, 7.31, 6.71], [6.42, 4.28, 3.11], [7.52, 10.14, 11.09], [3.75, 2.69, 6.56], [6.53, 8.2, 12.01], [6.59, 0.8, 4.4], [6.15, 7.1, 3.54], [9.3, 11.66, 10.28], [4.8, 6.8, 8.63], [4.0, 0.79, 10.14], [3.57, 6.79, 1.15], [7.34, 12.27, 6.62], [6.97, 6.32, 7.59], [7.04, 0.26, 11.05], [4.32, 5.4, 2.95], [6.08, 11.08, 0.66], [5.95, 6.24, 1.16], [4.97, 0.85, 12.27], [2.95, 4.4, 1.24], [5.68, 0.61, 8.46], [8.1, 9.65, 6.83], [2.37, 10.15, 9.92], [7.45, 7.48, 5.54], [3.9, 9.14, 8.27], [5.87, 4.56, 8.64], [4.37, 2.67, 8.84], [5.4, 8.19, 6.52], [8.3, 6.86, 0.69], [5.1, 3.66, 1.06], [7.45, 11.21, 8.83], [9.63, 11.7, 7.76], [5.61, 10.62, 7.34], [4.84, 0.32, 5.9]], "Mg": [[11.52, 1.66, 4.43], [2.19, 7.37, 9.4], [1.53, 0.27, 10.85], [10.24, 1.0, 2.08], [11.02, 10.17, 2.24], [1.73, 2.19, 8.79], [2.44, 5.03, 5.05], [0.71, 8.94, 12.03], [1.3, 3.14, 2.94], [1.98, 9.51, 2.46], [9.25, 2.05, 11.68], [3.2, 11.11, 0.26], [0.63, 3.25, 6.44], [9.77, 2.05, 6.68], [7.46, 6.04, 10.57], [0.39, 6.34, 7.04], [1.13, 0.24, 2.06], [8.73, 11.47, 0.61], [3.88, 8.38, 11.34], [8.79, 4.2, 8.87], [0.13, 2.68, 12.25], [8.1, 9.02, 2.14], [1.32, 5.68, 11.74], [10.31, 5.45, 11.55], [9.43, 7.17, 7.75], [10.9, 9.59, 6.79], [10.6, 3.98, 1.94], [12.27, 0.14, 7.04], [11.16, 1.39, 9.47], [0.59, 8.03, 4.7], [2.24, 0.91, 5.03], [11.44, 11.79, 12.1], [1.33, 9.36, 7.45], [1.32, 6.21, 2.45], [8.6, 4.91, 6.02], [8.19, 1.4, 8.93], [3.02, 2.94, 11.32], [11.61, 7.62, 9.6], [12.05, 4.42, 9.27], [11.31, 5.16, 4.52], [0.29, 10.96, 4.61], [9.74, 8.4, 4.55], [10.88, 7.2, 1.73], [7.79, 4.25, 0.7], [11.87, 10.65, 9.48]], "Zr": [[5.07, 10.8, 10.23], [3.07, 11.94, 7.96], [8.37, 2.62, 3.98], [3.09, 4.83, 8.12], [6.8, 8.54, 9.03], [3.73, 7.7, 4.17], [4.45, 11.97, 2.92], [6.14, 2.78, 10.77], [6.8, 1.52, 1.57], [6.45, 2.64, 6.67], [5.11, 9.0, 1.86], [3.47, 10.23, 5.54], [6.45, 10.03, 4.69], [5.38, 5.44, 5.72], [9.22, 11.68, 4.82], [4.53, 2.73, 3.86], [9.53, 8.72, 11.53], [8.38, 5.95, 3.19], [4.57, 5.48, 11.16]]}}, "density": {"method": "The volume that VASP's r²SCAN gave after the learned potential's quench.", "known_error": "Against 31 measured amorphous metals it was 3% high on average, and its root-mean-square error in a change was 9%.", "g_per_cm3": 4.3}, "notes_on_the_results": {"caution": ["Some or all of this alloy's cells have partly unmixed, into domains about as wide as a cell. So the values can depend on the cell's size, and needn't be a uniform glass's."]}}